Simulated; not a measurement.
{"material": "LaH₂ on InP(110)", "family": "metallic compounds on III–V and II–VI semiconductors", "design": {"semiconductor": "InP", "face": "(110)", "contact": "LaH2"}, "name": "LaH₂ on InP(110)", "semiconductor": "InP", "semiconductor_face": "(110)", "contact": "LaH2", "contact_structure": "relaxed from COD 1538926", "contact_space_group": "Fm-3m", "spin": "none, so any magnetic order is left out", "terminating_element": null, "segregated_element": null, "method": "Periodic cells of alternating semiconductor and contact, each with two interfaces and its own orientation of the contact, which takes the strain. The learned potential PET-MAD chose each cell's endings and arrangement. Our DFT code then relaxed all but the semiconductor's middle in r²SCAN (PAW, 480 eV). A barrier joins r²SCAN's Fermi level to the bulk's HSE06 band edges through the electrostatic potential in that middle, with spin–orbit coupling in the valence edge. It and the interface energy are means of the cell's two interfaces. The interface energy is against the bulk semiconductor and the strained contact, whose strain energy is the learned potential's, at the chemical potentials given, which are in the middle of any range that is left free, and against the pure element for any added atoms. That with no reservoir has each cell at the potentials that favour it least, of those that the two crystals allow. A relaxation has settled once its forces are under 0.12 eV/Å and the next step promises under 0.03 eV, or once they are under 0.35 eV/Å and two steps have gained under 0.03 eV.", "check_against_measurements": {"summary": "This method failed its comparison with measurements on such contacts. Against 47 published barriers of cleanly laid contacts on III–V crystals, nearly all pure metals and two on an antimony-covered face, it was 0.30 eV off (root mean square), and 0.19 eV too low on average. The difference between two contacts on one crystal was 0.22 eV off, which is worse than the 0.17 eV of predicting none, though the difference between two semiconductors under one metal did beat that. These compounds, the ordered alloys and interface energies are unchecked. So these values are this method's, and aren't known to be a real contact's.", "properties": {}}, "notes": ["every interface is clean and at 0 K; the search lets the outer 3 to 4 Å of each crystal mix, which for a reactive metal can take up most or all of the contact, as that may be only 11 Å thick", "the search is short and can miss the lowest arrangement, and the barriers have no image lowering or band bending", "the k-mesh is shifted to leave out the zone's centre, so states at a band's very edge aren't sampled; a negative barrier means that the Fermi level lies in the band, and its size is rough", "VASP supplied the band edges' small steps from the k-mesh to the true extrema, and the spin–orbit shift"], "caution": "Some of these results are doubtful; see the notes after them.", "electron_barrier_eV": 0.15, "hole_barrier_eV": 1.18, "hse06_band_gap_eV": 1.34, "interface_energy_J_per_m2": -0.77, "interface_energy_with_no_reservoir_J_per_m2": 0.14, "values_are": "means over the cells", "cells_without_a_result": 0, "barrier_standard_error_eV": 0.18, "barrier_standard_error_is": "from the difference between a cell's two interfaces", "chemical_potentials_against_the_elements_eV": {"In": -0.38, "P": -0.38, "La": -1.11, "H": -0.56}, "cells": [{"contact_face": "(100)", "contact_strains_percent": [4.2, -1.8], "area_angstrom2": 98.6, "formula": "H48In44La33P49", "electron_barrier_eV": 0.16, "hole_barrier_eV": 1.17, "interface_energy_J_per_m2": -0.9, "rough_electron_barriers_at_the_semiconductors_upper_and_lower_faces_from_the_field_in_its_middle_eV": [0.5, -0.17], "depth_of_the_deepest_atom_whose_bonding_differs_from_the_bulks_angstrom": 4.1, "k_mesh": [4, 2, 1], "largest_force_eV_per_angstrom": 0.103, "relaxation_settled": true, "thickest_mixed_layer_angstrom": 2.6, "contact_atoms": 81, "contact_atoms_over_3.6_angstrom_from_the_semiconductors": 35, "structure_from_the_learned_potential": {"lattice_angstrom": [[8.349, 0.0, 0.0], [0.0, 11.807, 0.0], [-2.047, 2.63, 37.747]], "species": ["La", "La", "La", "La", "La", "La", "H", "H", "H", "H", "H", "H", "H", "H", "H", "H", "H", "H", "La", "La", "La", "La", "La", "La", "P", "P", "P", "P", "P", "In", "In", "In", "La", "P", "P", "In", "In", "P", "P", "In", "P", "P", "P", "P", "In", "In", "In", "In", "In", "In", "In", "In", "P", "P", "P", "P", "In", "In", "In", "In", "P", "P", "P", "P", "In", "In", "In", "In", "P", "P", "P", "P", "In", "In", "In", "In", "P", "P", "P", "P", "In", "In", "In", "In", "P", "P", "P", "P", "In", "In", "In", "In", "P", "P", "P", "P", "In", "In", "P", "P", "P", "P", "In", "In", "In", "In", "In", "In", "P", "P", "La", "La", "In", "In", "P", "P", "P", "P", "P", "P", "La", "La", "La", "La", "La", "La", "H", "H", "H", "H", "H", "H", "H", "H", "H", "H", "H", "H", "La", "La", "La", "La", "La", "La", "H", "H", "H", "H", "H", "H", "H", "H", "H", "H", "H", "H", "La", "La", "La", "La", "La", "La", "H", "H", "H", "H", "H", "H", "H", "H", "H", "H", "H", "H"], "cartesian_positions_angstrom": [[6.232, 4.153, -16.134], [2.08, 8.05, -16.061], [6.256, 8.048, -16.024], [2.063, 4.146, -15.984], [2.076, 0.098, -15.935], [6.228, 0.134, -15.921], [2.068, 2.125, -14.804], [8.233, 4.176, -14.813], [6.201, 2.236, -14.781], [4.147, 0.066, -14.742], [4.223, 4.203, -14.768], [8.329, 11.791, -14.691], [8.362, 8.132, -14.653], [4.158, 8.002, -14.648], [2.121, 6.16, -14.663], [6.22, 6.066, -14.625], [6.187, 9.942, -14.596], [2.145, 9.899, -14.57], [8.3, 2.129, -13.535], [4.132, 2.166, -13.428], [8.362, 6.12, -13.29], [4.165, 6.055, -13.106], [4.199, 9.905, -13.069], [8.331, 10.003, -12.793], [1.991, 3.969, -12.619], [6.239, 0.288, -12.468], [2.123, 0.212, -12.453], [6.287, 7.867, -11.994], [2.066, 7.827, -11.813], [6.435, 4.472, -11.118], [4.246, 0.466, -10.747], [1.979, 5.464, -10.512], [0.874, 1.622, -10.085], [0.037, 10.524, -9.575], [4.343, 5.066, -9.572], [6.392, 8.833, -9.585], [2.031, 8.932, -9.426], [8.338, 4.428, -9.37], [4.241, 10.21, -9.326], [4.259, 2.632, -9.0], [6.204, 1.612, -7.439], [2.177, 1.535, -7.415], [6.34, 7.495, -7.369], [2.062, 7.413, -7.349], [8.294, 11.766, -7.294], [8.32, 5.91, -7.278], [4.238, 11.73, -7.233], [4.238, 6.076, -7.206], [2.087, 2.952, -5.218], [2.087, 8.855, -5.218], [6.262, 2.952, -5.218], [6.262, 8.855, -5.218], [0.0, 10.331, -5.218], [0.0, 4.428, -5.218], [4.174, 10.331, -5.218], [4.174, 4.428, -5.218], [4.174, 5.904, -3.131], [4.174, 0.0, -3.131], [0.0, 5.904, -3.131], [0.0, 0.0, -3.131], [2.087, 1.476, -3.131], [2.087, 7.38, -3.131], [6.262, 1.476, -3.131], [6.262, 7.38, -3.131], [6.262, 8.855, -1.044], [6.262, 2.952, -1.044], [2.087, 8.855, -1.044], [2.087, 2.952, -1.044], [4.174, 4.428, -1.044], [4.174, 10.331, -1.044], [0.0, 4.428, -1.044], [0.0, 10.331, -1.044], [0.0, 0.0, 1.044], [0.0, 5.904, 1.044], [4.174, 0.0, 1.044], [4.174, 5.904, 1.044], [6.262, 7.38, 1.044], [6.262, 1.476, 1.044], [2.087, 7.38, 1.044], [2.087, 1.476, 1.044], [2.087, 2.952, 3.131], [2.087, 8.855, 3.131], [6.262, 2.952, 3.131], [6.262, 8.855, 3.131], [0.0, 10.331, 3.131], [0.0, 4.428, 3.131], [4.174, 10.331, 3.131], [4.174, 4.428, 3.131], [4.174, 5.904, 5.218], [4.174, 0.0, 5.218], [0.0, 5.904, 5.218], [0.0, 0.0, 5.218], [2.087, 1.476, 5.218], [2.087, 7.38, 5.218], [6.262, 1.476, 5.218], [6.262, 7.38, 5.218], [2.09, 2.966, 7.237], [6.263, 2.966, 7.237], [0.002, 4.492, 7.328], [4.177, 4.493, 7.329], [8.337, 10.359, 7.377], [4.162, 10.359, 7.376], [2.073, 8.795, 7.422], [6.247, 8.795, 7.422], [6.285, 6.381, 9.162], [2.092, 6.382, 9.164], [0.004, 0.02, 9.49], [4.178, 11.827, 9.49], [2.094, 1.642, 9.541], [6.266, 1.641, 9.542], [0.006, 3.819, 10.166], [4.18, 3.84, 10.17], [4.188, 8.268, 10.276], [0.011, 8.272, 10.287], [4.182, 10.577, 11.791], [0.007, 10.579, 11.792], [4.185, 6.653, 12.466], [0.01, 6.659, 12.482], [4.178, 2.828, 12.806], [0.003, 2.828, 12.808], [6.264, 0.835, 12.953], [2.091, 0.835, 12.957], [2.099, 8.7, 13.144], [6.271, 8.7, 13.144], [6.27, 4.81, 13.466], [2.095, 4.81, 13.465], [4.188, 8.794, 14.646], [4.204, 0.713, 14.631], [0.013, 8.797, 14.647], [0.038, 0.712, 14.635], [6.277, 10.718, 14.637], [2.103, 10.716, 14.638], [2.094, 2.677, 14.822], [6.269, 2.68, 14.823], [2.101, 6.849, 14.844], [6.27, 6.849, 14.844], [4.185, 4.805, 14.865], [0.013, 4.804, 14.866], [4.186, 2.739, 15.939], [0.012, 2.739, 15.94], [0.013, 6.802, 16.017], [4.189, 6.8, 16.024], [4.195, 10.679, 16.055], [0.02, 10.678, 16.058], [6.277, 10.692, 17.405], [6.278, 6.74, 17.459], [6.274, 2.792, 17.433], [2.106, 10.691, 17.404], [2.095, 6.74, 17.455], [2.099, 2.79, 17.433], [4.19, 0.833, 17.524], [4.193, 8.731, 17.528], [4.189, 4.756, 17.503], [0.017, 0.835, 17.52], [0.016, 8.72, 17.534], [0.011, 4.764, 17.512], [2.106, 8.731, 18.879], [2.099, 4.759, 18.884], [2.11, 0.823, 18.892], [6.284, 8.733, 18.884], [6.281, 4.757, 18.89], [6.28, 0.827, 18.89], [4.19, 8.76, 20.216], [4.185, 4.732, 20.234], [4.198, 0.844, 20.275], [0.022, 8.708, 20.24], [0.018, 4.748, 20.261], [0.016, 0.843, 20.24], [2.125, 10.683, 20.356], [2.056, 6.74, 20.299], [2.106, 2.788, 20.351], [6.28, 10.694, 20.356], [6.312, 6.739, 20.295], [6.276, 2.787, 20.358]]}, "structure_relaxed_in_r2scan": {"lattice_angstrom": [[8.349, 0.0, 0.0], [0.0, 11.807, 0.0], [-2.061, 2.642, 37.722]], "species": ["La", "La", "La", "La", "La", "La", "H", "H", "H", "H", "H", "H", "H", "H", "H", "H", "H", "H", "La", "La", "La", "La", "La", "La", "P", "P", "P", "P", "P", "In", "In", "In", "La", "P", "P", "In", "In", "P", "P", "In", "P", "P", "P", "P", "In", "In", "In", "In", "In", "In", "In", "In", "P", "P", "P", "P", "In", "In", "In", "In", "P", "P", "P", "P", "In", "In", "In", "In", "P", "P", "P", "P", "In", "In", "In", "In", "P", "P", "P", "P", "In", "In", "In", "In", "P", "P", "P", "P", "In", "In", "In", "In", "P", "P", "P", "P", "In", "In", "P", "P", "P", "P", "In", "In", "In", "In", "In", "In", "P", "P", "La", "La", "In", "In", "P", "P", "P", "P", "P", "P", "La", "La", "La", "La", "La", "La", "H", "H", "H", "H", "H", "H", "H", "H", "H", "H", "H", "H", "La", "La", "La", "La", "La", "La", "H", "H", "H", "H", "H", "H", "H", "H", "H", "H", "H", "H", "La", "La", "La", "La", "La", "La", "H", "H", "H", "H", "H", "H", "H", "H", "H", "H", "H", "H"], "cartesian_positions_angstrom": [[6.244, 4.14, -16.176], [2.087, 8.04, -16.061], [6.264, 8.047, -16.018], [2.065, 4.139, -15.994], [2.085, 0.088, -15.95], [6.235, 0.124, -15.934], [2.092, 2.119, -14.799], [8.218, 4.191, -14.787], [6.196, 2.267, -14.753], [4.155, 0.062, -14.744], [4.255, 4.225, -14.747], [8.35, 11.785, -14.66], [8.372, 8.126, -14.628], [4.161, 7.972, -14.627], [2.123, 6.154, -14.624], [6.235, 6.047, -14.579], [6.222, 9.937, -14.572], [2.113, 9.887, -14.526], [8.296, 2.129, -13.551], [4.152, 2.162, -13.455], [8.365, 6.122, -13.287], [4.187, 6.055, -13.119], [4.21, 9.906, -13.116], [8.338, 9.995, -12.872], [2.009, 3.956, -12.583], [6.238, 0.272, -12.46], [2.157, 0.216, -12.402], [6.295, 7.934, -12.029], [2.079, 7.849, -11.82], [6.45, 4.417, -11.14], [4.291, 0.438, -10.741], [2.008, 5.488, -10.506], [0.898, 1.659, -10.136], [0.016, 10.547, -9.566], [4.375, 5.076, -9.601], [6.388, 8.844, -9.616], [2.022, 8.974, -9.452], [8.363, 4.455, -9.388], [4.24, 10.222, -9.269], [4.314, 2.639, -9.046], [6.175, 1.609, -7.417], [2.124, 1.535, -7.417], [6.342, 7.496, -7.369], [2.062, 7.416, -7.355], [8.28, 11.774, -7.291], [8.321, 5.906, -7.294], [4.192, 11.764, -7.218], [4.244, 6.07, -7.226], [2.087, 2.952, -5.218], [2.087, 8.855, -5.218], [6.262, 2.952, -5.218], [6.262, 8.855, -5.218], [0.0, 10.331, -5.218], [0.0, 4.428, -5.218], [4.174, 10.331, -5.218], [4.174, 4.428, -5.218], [4.174, 5.904, -3.131], [4.174, 0.0, -3.131], [0.0, 5.904, -3.131], [0.0, 0.0, -3.131], [2.087, 1.476, -3.131], [2.087, 7.38, -3.131], [6.262, 1.476, -3.131], [6.262, 7.38, -3.131], [6.262, 8.855, -1.044], [6.262, 2.952, -1.044], [2.087, 8.855, -1.044], [2.087, 2.952, -1.044], [4.174, 4.428, -1.044], [4.174, 10.331, -1.044], [0.0, 4.428, -1.044], [0.0, 10.331, -1.044], [0.0, 0.0, 1.044], [0.0, 5.904, 1.044], [4.174, 0.0, 1.044], [4.174, 5.904, 1.044], [6.262, 7.38, 1.044], [6.262, 1.476, 1.044], [2.087, 7.38, 1.044], [2.087, 1.476, 1.044], [2.087, 2.952, 3.131], [2.087, 8.855, 3.131], [6.262, 2.952, 3.131], [6.262, 8.855, 3.131], [0.0, 10.331, 3.131], [0.0, 4.428, 3.131], [4.174, 10.331, 3.131], [4.174, 4.428, 3.131], [4.174, 5.904, 5.218], [4.174, 0.0, 5.218], [0.0, 5.904, 5.218], [0.0, 0.0, 5.218], [2.087, 1.476, 5.218], [2.087, 7.38, 5.218], [6.262, 1.476, 5.218], [6.262, 7.38, 5.218], [2.091, 2.98, 7.231], [6.264, 2.979, 7.231], [0.002, 4.494, 7.336], [4.177, 4.493, 7.335], [8.353, 10.348, 7.381], [4.179, 10.345, 7.383], [2.09, 8.738, 7.442], [6.268, 8.738, 7.442], [6.275, 6.513, 9.225], [2.09, 6.516, 9.229], [0.006, 0.017, 9.5], [4.181, 11.823, 9.502], [2.095, 1.684, 9.555], [6.267, 1.684, 9.556], [0.009, 3.831, 10.151], [4.183, 3.848, 10.154], [4.185, 8.262, 10.504], [0.007, 8.264, 10.508], [4.183, 10.63, 11.836], [0.009, 10.629, 11.833], [4.183, 6.7, 12.709], [0.009, 6.702, 12.713], [4.185, 2.855, 12.776], [0.011, 2.855, 12.778], [6.272, 0.841, 12.999], [2.098, 0.84, 13.0], [2.097, 8.721, 13.215], [6.27, 8.722, 13.216], [6.271, 4.827, 13.522], [2.098, 4.826, 13.525], [4.186, 8.821, 14.705], [4.19, 0.719, 14.618], [0.011, 8.826, 14.703], [0.017, 0.714, 14.619], [6.276, 10.729, 14.681], [2.101, 10.728, 14.681], [2.1, 2.682, 14.841], [6.274, 2.685, 14.84], [2.1, 6.882, 14.899], [6.269, 6.88, 14.899], [4.187, 4.796, 14.923], [0.009, 4.793, 14.924], [4.189, 2.731, 15.974], [0.012, 2.726, 15.973], [0.009, 6.804, 16.04], [4.185, 6.801, 16.052], [4.191, 10.714, 16.099], [0.016, 10.713, 16.108], [6.274, 10.688, 17.413], [6.283, 6.762, 17.468], [6.276, 2.786, 17.442], [2.106, 10.694, 17.415], [2.089, 6.76, 17.46], [2.098, 2.778, 17.446], [4.187, 0.846, 17.547], [4.195, 8.747, 17.543], [4.189, 4.751, 17.504], [0.019, 0.85, 17.548], [0.011, 8.735, 17.548], [0.009, 4.763, 17.516], [2.103, 8.739, 18.897], [2.099, 4.76, 18.896], [2.105, 0.834, 18.916], [6.28, 8.741, 18.918], [6.276, 4.757, 18.918], [6.274, 0.836, 18.899], [4.181, 8.775, 20.212], [4.178, 4.722, 20.236], [4.202, 0.852, 20.286], [0.027, 8.711, 20.244], [0.019, 4.747, 20.274], [0.007, 0.846, 20.248], [2.123, 10.68, 20.371], [2.046, 6.755, 20.303], [2.104, 2.792, 20.36], [6.277, 10.709, 20.374], [6.317, 6.754, 20.299], [6.274, 2.773, 20.366]]}}, {"contact_face": "(100)", "contact_strains_percent": [4.2, -1.8], "area_angstrom2": 98.6, "formula": "H48In43La31P50", "electron_barrier_eV": 0.14, "hole_barrier_eV": 1.2, "interface_energy_J_per_m2": -0.64, "rough_electron_barriers_at_the_semiconductors_upper_and_lower_faces_from_the_field_in_its_middle_eV": [0.03, 0.25], "k_mesh": [4, 2, 1], "largest_force_eV_per_angstrom": 0.135, "relaxation_settled": true, "thickest_mixed_layer_angstrom": 3.2, "contact_atoms": 79, "contact_atoms_over_3.6_angstrom_from_the_semiconductors": 35, "structure_from_the_learned_potential": {"lattice_angstrom": [[0.0, 5.904, 0.0], [-16.698, 0.0, 0.0], [-6.732, 0.2, 37.013]], "species": ["La", "La", "La", "La", "La", "La", "H", "H", "H", "H", "H", "H", "H", "H", "H", "H", "H", "H", "La", "La", "La", "La", "P", "La", "P", "P", "P", "La", "P", "In", "In", "P", "In", "La", "In", "P", "P", "In", "P", "In", "P", "P", "P", "P", "In", "In", "In", "In", "In", "In", "In", "In", "P", "P", "P", "P", "In", "In", "In", "In", "P", "P", "P", "P", "In", "In", "In", "In", "P", "P", "P", "P", "In", "In", "In", "In", "P", "P", "P", "P", "In", "In", "In", "In", "P", "P", "P", "P", "In", "In", "In", "In", "P", "P", "P", "P", "P", "In", "In", "P", "P", "In", "In", "P", "In", "P", "P", "In", "In", "In", "P", "P", "In", "P", "P", "P", "P", "P", "La", "La", "La", "La", "La", "La", "H", "H", "H", "H", "H", "H", "H", "H", "H", "H", "H", "H", "La", "La", "La", "La", "La", "La", "H", "H", "H", "H", "H", "H", "H", "H", "H", "H", "H", "H", "La", "La", "La", "La", "La", "La", "H", "H", "H", "H", "H", "H", "H", "H", "H", "H", "H", "H"], "cartesian_positions_angstrom": [[-9.886, 4.929, -16.11], [-15.571, 5.067, -16.036], [-7.19, 1.988, -16.033], [-12.705, 1.943, -15.954], [-1.68, 1.915, -15.908], [-4.343, 4.958, -15.807], [-1.57, 5.237, -15.692], [-15.855, 1.577, -15.592], [-13.423, 5.728, -15.407], [-3.542, 0.983, -15.057], [-3.417, 3.09, -15.007], [-14.119, 3.507, -14.858], [-11.225, 3.498, -14.781], [-11.163, 0.456, -14.767], [-5.909, 3.465, -14.702], [-5.932, 0.509, -14.7], [-8.532, 3.54, -14.667], [-8.527, 0.43, -14.665], [-9.88, 1.969, -13.309], [-12.676, 4.87, -13.319], [-15.468, 2.2, -13.252], [-4.448, 2.029, -13.157], [-15.6, 5.158, -13.148], [-7.168, 4.948, -12.938], [-1.565, 2.051, -12.923], [-12.656, 1.853, -12.824], [-4.397, 4.991, -12.691], [-1.652, 5.0, -12.379], [-7.218, 1.974, -12.052], [-10.018, 5.249, -11.062], [-15.648, 0.223, -10.673], [-13.642, 4.492, -10.456], [-9.204, 2.41, -10.056], [-12.414, 1.745, -9.964], [-5.864, 2.767, -9.764], [-7.873, 4.593, -9.587], [-0.662, 4.584, -9.428], [-15.54, 2.831, -9.464], [-11.859, 4.638, -9.218], [-3.206, 3.654, -8.876], [-10.317, 1.618, -7.436], [-6.231, 1.5, -7.404], [-2.182, 1.66, -7.4], [-14.593, 1.515, -7.373], [-8.282, 5.862, -7.349], [-4.163, -0.002, -7.318], [-0.13, 0.089, -7.262], [-12.324, 0.112, -7.084], [-10.436, 2.952, -5.218], [-6.262, 2.952, -5.218], [-2.087, 2.952, -5.218], [-14.611, 2.952, -5.218], [-12.524, 4.428, -5.218], [-8.349, 4.428, -5.218], [-4.174, 4.428, -5.218], [0.0, 4.428, -5.218], [-8.349, 0.0, -3.131], [-4.174, 0.0, -3.131], [0.0, 0.0, -3.131], [-12.524, 0.0, -3.131], [-10.436, 1.476, -3.131], [-6.262, 1.476, -3.131], [-2.087, 1.476, -3.131], [-14.611, 1.476, -3.131], [-6.262, 2.952, -1.044], [-2.087, 2.952, -1.044], [-14.611, 2.952, -1.044], [-10.436, 2.952, -1.044], [-8.349, 4.428, -1.044], [-4.174, 4.428, -1.044], [0.0, 4.428, -1.044], [-12.524, 4.428, -1.044], [-4.174, 0.0, 1.044], [0.0, 0.0, 1.044], [-12.524, 0.0, 1.044], [-8.349, 0.0, 1.044], [-6.262, 1.476, 1.044], [-2.087, 1.476, 1.044], [-14.611, 1.476, 1.044], [-10.436, 1.476, 1.044], [-2.087, 2.952, 3.131], [-14.611, 2.952, 3.131], [-10.436, 2.952, 3.131], [-6.262, 2.952, 3.131], [-4.174, 4.428, 3.131], [0.0, 4.428, 3.131], [-12.524, 4.428, 3.131], [-8.349, 4.428, 3.131], [0.0, 0.0, 5.218], [-12.524, 0.0, 5.218], [-8.349, 0.0, 5.218], [-4.174, 0.0, 5.218], [-2.087, 1.476, 5.218], [-14.611, 1.476, 5.218], [-10.436, 1.476, 5.218], [-6.262, 1.476, 5.218], [-8.353, 4.378, 7.148], [-10.425, 2.949, 7.244], [-6.284, 2.948, 7.246], [-12.495, 4.426, 7.338], [-4.214, 4.427, 7.34], [-14.564, 2.917, 7.389], [-2.147, 2.919, 7.388], [-0.005, 4.388, 7.399], [-8.359, 5.643, 9.315], [-10.273, 1.58, 9.35], [-6.438, 1.582, 9.354], [-4.508, 5.817, 9.448], [-12.204, 5.816, 9.446], [-0.012, 5.891, 9.474], [-14.431, 1.339, 9.516], [-2.285, 1.344, 9.516], [-8.358, 2.837, 10.682], [-2.726, 2.216, 11.518], [-13.982, 2.213, 11.519], [-11.162, 5.106, 11.77], [-5.54, 5.108, 11.774], [-16.704, 5.082, 11.867], [-5.535, 2.202, 12.406], [-11.173, 2.2, 12.404], [-13.929, 5.156, 12.532], [-2.781, 5.158, 12.543], [-0.007, 2.185, 12.554], [-8.352, 5.276, 12.658], [-9.727, 3.662, 13.964], [-6.979, 3.665, 13.971], [-6.946, 0.861, 14.002], [-9.764, 0.86, 14.001], [-4.131, 3.612, 14.022], [-12.578, 3.606, 14.012], [-12.548, 0.798, 14.024], [-4.161, 0.802, 14.037], [-15.29, 3.628, 14.055], [-1.418, 3.623, 14.062], [-1.415, 0.759, 14.083], [-15.294, 0.751, 14.079], [-11.148, 5.165, 15.227], [-5.556, 5.17, 15.241], [-16.7, 5.145, 15.277], [-8.353, 2.252, 15.354], [-2.786, 2.197, 15.398], [-13.913, 2.192, 15.383], [-12.499, 0.711, 16.755], [-9.77, 3.722, 16.757], [-1.384, 0.696, 16.774], [-15.312, 3.695, 16.763], [-6.958, 0.726, 16.754], [-4.2, 3.711, 16.762], [-15.314, 0.69, 16.764], [-12.502, 3.698, 16.745], [-4.204, 0.715, 16.772], [-1.388, 3.696, 16.778], [-9.758, 0.716, 16.752], [-6.956, 3.732, 16.764], [-16.683, 2.192, 18.166], [-13.884, 5.147, 18.16], [-5.58, 2.231, 18.163], [-2.789, 5.153, 18.16], [-11.137, 2.211, 18.148], [-8.367, 5.165, 18.188], [-12.504, 3.671, 19.594], [-9.767, 0.75, 19.538], [-1.401, 3.654, 19.556], [-15.27, 0.728, 19.534], [-6.968, 3.682, 19.583], [-4.208, 0.762, 19.514], [-15.264, 3.648, 19.528], [-12.507, 0.727, 19.588], [-4.186, 3.695, 19.579], [-1.387, 0.703, 19.551], [-9.738, 3.65, 19.564], [-6.98, 0.748, 19.466]]}, "structure_relaxed_in_r2scan": {"lattice_angstrom": [[0.0, 5.904, 0.0], [-16.698, 0.0, 0.0], [-6.775, 0.217, 36.98]], "species": ["La", "La", "La", "La", "La", "La", "H", "H", "H", "H", "H", "H", "H", "H", "H", "H", "H", "H", "La", "La", "La", "La", "P", "La", "P", "P", "P", "La", "P", "In", "In", "P", "In", "La", "In", "P", "P", "In", "P", "In", "P", "P", "P", "P", "In", "In", "In", "In", "In", "In", "In", "In", "P", "P", "P", "P", "In", "In", "In", "In", "P", "P", "P", "P", "In", "In", "In", "In", "P", "P", "P", "P", "In", "In", "In", "In", "P", "P", "P", "P", "In", "In", "In", "In", "P", "P", "P", "P", "In", "In", "In", "In", "P", "P", "P", "P", "P", "In", "In", "P", "P", "In", "In", "P", "In", "P", "P", "In", "In", "In", "P", "P", "In", "P", "P", "P", "P", "P", "La", "La", "La", "La", "La", "La", "H", "H", "H", "H", "H", "H", "H", "H", "H", "H", "H", "H", "La", "La", "La", "La", "La", "La", "H", "H", "H", "H", "H", "H", "H", "H", "H", "H", "H", "H", "La", "La", "La", "La", "La", "La", "H", "H", "H", "H", "H", "H", "H", "H", "H", "H", "H", "H"], "cartesian_positions_angstrom": [[-9.816, 4.93, -16.124], [-15.516, 5.079, -16.052], [-7.193, 1.988, -16.029], [-12.595, 1.951, -15.964], [-1.689, 1.93, -15.883], [-4.377, 4.961, -15.758], [-1.506, 5.238, -15.369], [-15.861, 1.642, -15.564], [-13.448, 5.798, -15.296], [-3.539, 0.992, -14.978], [-3.367, 3.136, -14.892], [-14.07, 3.502, -14.854], [-11.188, 3.531, -14.747], [-11.12, 0.414, -14.722], [-5.909, 3.446, -14.625], [-5.934, 0.528, -14.623], [-8.505, 3.551, -14.607], [-8.491, 0.41, -14.604], [-9.862, 1.968, -13.337], [-12.636, 4.884, -13.291], [-15.422, 2.23, -13.243], [-4.451, 2.038, -13.069], [-15.539, 5.199, -13.145], [-7.16, 4.941, -12.958], [-1.522, 2.081, -12.794], [-12.636, 1.86, -12.789], [-4.414, 4.995, -12.616], [-1.643, 5.025, -12.639], [-7.248, 1.952, -11.983], [-9.987, 5.23, -11.044], [-15.679, 0.226, -10.656], [-13.652, 4.491, -10.456], [-9.18, 2.358, -10.038], [-12.416, 1.76, -9.932], [-5.89, 2.696, -9.752], [-7.872, 4.579, -9.566], [-0.69, 4.578, -9.46], [-15.558, 2.853, -9.462], [-11.884, 4.672, -9.248], [-3.264, 3.657, -8.945], [-10.327, 1.615, -7.43], [-6.228, 1.488, -7.374], [-2.185, 1.688, -7.416], [-14.619, 1.492, -7.381], [-8.285, 5.864, -7.35], [-4.131, -0.015, -7.347], [-0.172, 0.073, -7.289], [-12.346, 0.104, -7.087], [-10.436, 2.952, -5.218], [-6.262, 2.952, -5.218], [-2.087, 2.952, -5.218], [-14.611, 2.952, -5.218], [-12.524, 4.428, -5.218], [-8.349, 4.428, -5.218], [-4.174, 4.428, -5.218], [0.0, 4.428, -5.218], [-8.349, 0.0, -3.131], [-4.174, 0.0, -3.131], [0.0, 0.0, -3.131], [-12.524, 0.0, -3.131], [-10.436, 1.476, -3.131], [-6.262, 1.476, -3.131], [-2.087, 1.476, -3.131], [-14.611, 1.476, -3.131], [-6.262, 2.952, -1.044], [-2.087, 2.952, -1.044], [-14.611, 2.952, -1.044], [-10.436, 2.952, -1.044], [-8.349, 4.428, -1.044], [-4.174, 4.428, -1.044], [0.0, 4.428, -1.044], [-12.524, 4.428, -1.044], [-4.174, 0.0, 1.044], [0.0, 0.0, 1.044], [-12.524, 0.0, 1.044], [-8.349, 0.0, 1.044], [-6.262, 1.476, 1.044], [-2.087, 1.476, 1.044], [-14.611, 1.476, 1.044], [-10.436, 1.476, 1.044], [-2.087, 2.952, 3.131], [-14.611, 2.952, 3.131], [-10.436, 2.952, 3.131], [-6.262, 2.952, 3.131], [-4.174, 4.428, 3.131], [0.0, 4.428, 3.131], [-12.524, 4.428, 3.131], [-8.349, 4.428, 3.131], [0.0, 0.0, 5.218], [-12.524, 0.0, 5.218], [-8.349, 0.0, 5.218], [-4.174, 0.0, 5.218], [-2.087, 1.476, 5.218], [-14.611, 1.476, 5.218], [-10.436, 1.476, 5.218], [-6.262, 1.476, 5.218], [-8.349, 4.398, 7.152], [-10.416, 2.958, 7.242], [-6.28, 2.958, 7.242], [-12.494, 4.423, 7.327], [-4.205, 4.427, 7.328], [-14.561, 2.9, 7.406], [-2.141, 2.9, 7.407], [-0.001, 4.388, 7.4], [-8.346, 5.7, 9.315], [-10.267, 1.609, 9.357], [-6.43, 1.612, 9.359], [-4.518, 5.81, 9.455], [-12.178, 5.811, 9.449], [-0.008, 5.871, 9.504], [-14.404, 1.324, 9.533], [-2.299, 1.334, 9.537], [-8.346, 2.976, 10.583], [-2.73, 2.213, 11.514], [-13.981, 2.218, 11.502], [-11.163, 5.116, 11.766], [-5.538, 5.114, 11.76], [-16.712, 5.115, 11.911], [-5.543, 2.206, 12.411], [-11.161, 2.206, 12.396], [-13.935, 5.167, 12.589], [-2.782, 5.165, 12.632], [-0.008, 2.192, 12.575], [-8.346, 5.286, 12.695], [-9.718, 3.652, 13.944], [-6.991, 3.656, 13.961], [-6.95, 0.896, 13.995], [-9.758, 0.894, 13.98], [-4.175, 3.594, 14.022], [-12.556, 3.595, 14.001], [-12.542, 0.8, 14.015], [-4.187, 0.809, 14.035], [-15.284, 3.62, 14.081], [-1.41, 3.616, 14.086], [-1.413, 0.778, 14.114], [-15.282, 0.77, 14.106], [-11.139, 5.171, 15.259], [-5.578, 5.18, 15.313], [-16.698, 5.157, 15.344], [-8.368, 2.259, 15.431], [-2.812, 2.205, 15.445], [-13.89, 2.198, 15.445], [-12.458, 0.714, 16.761], [-9.795, 3.721, 16.763], [-1.378, 0.726, 16.778], [-15.307, 3.692, 16.771], [-6.962, 0.753, 16.761], [-4.24, 3.705, 16.766], [-15.31, 0.71, 16.775], [-12.456, 3.708, 16.747], [-4.247, 0.745, 16.784], [-1.385, 3.685, 16.78], [-9.778, 0.733, 16.749], [-6.957, 3.725, 16.773], [-16.687, 2.205, 18.183], [-13.865, 5.156, 18.153], [-5.615, 2.246, 18.181], [-2.806, 5.164, 18.123], [-11.126, 2.218, 18.162], [-8.379, 5.176, 18.126], [-12.494, 3.688, 19.625], [-9.777, 0.733, 19.61], [-1.404, 3.716, 19.541], [-15.248, 0.718, 19.514], [-7.014, 3.707, 19.652], [-4.206, 0.776, 19.533], [-15.244, 3.683, 19.504], [-12.496, 0.737, 19.615], [-4.184, 3.723, 19.6], [-1.389, 0.689, 19.54], [-9.76, 3.682, 19.627], [-7.034, 0.758, 19.516]]}}], "notes_on_the_results": {"notes": ["in cells 1 and 2 the two interfaces together are rich in the semiconductor's anions, as the search could choose among a face's endings and add atoms; a real contact with fewer to draw on could have another barrier", "at electron barriers under 0.09 eV the Fermi level is inside r²SCAN's own conduction band, whose electrons may hold the barrier up", "in all of its cells the two crystals have mixed, so the interface isn't abrupt: the barrier there is that of the mixed layer found, and not of the contact's own crystal and face, and the interface energy includes the heat of that reaction, as far as this thin cell and short search let it go", "the search could add or remove atoms at the chemical potentials given, as if from a reservoir, and the interface energy includes what that gained; had the two crystals been their only source, with pure elements left over, the same cells would give 0.14 J/m², or less if those elements reacted in turn"]}, "run_times": ["structure search with the learned potential PET-MAD, 5 runs (88 to 176 atoms): 675 to 1,137 s each on 16 vCPUs (AMD EPYC, Intel Xeon).", "r²SCAN relaxation in our DFT code, 2 runs (172 to 174 atoms): 218 to 301 s each on 16 vCPUs (AMD EPYC, Intel Xeon).", "r²SCAN single point in our DFT code (174 atoms): 714 s on 16 vCPUs (AMD EPYC).", "r²SCAN single point in our DFT code (172 atoms): 110 s on 16 vCPUs (AMD EPYC)."]}